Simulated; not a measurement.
{"property": "formation energy and charge levels of a defect in a 2D semiconductor or insulator", "host": "monolayer SnSe (puckered)", "formula": "SnSe", "defect": "the atoms of CH on a site of Se", "symbol": "CH_Se", "series": ["Groups on a site of Se, in monolayer SnSe, with what is put in changing", "Monolayers with CH on the site of an anion, with the host changing"], "method": "Plane-wave PAW DFT in our DFT code, on a free-standing monolayer that repeats only in its plane, with no symmetry and no vibrations. r²SCAN+rVV10 made 86 rough relaxations in a cell of 48 sites at one k-point, from different sites, remade bonds, random moves and net spins, and from the lowest neutral shapes among 120 relaxations in a learned potential. The search had no starts from the learned potential PET-MAD. In 3,051 other cases its starts gave a neutral form over 0.1 eV (4% of a typical gap) below the other first starts' in 1.0%, and such a form of another defect in 2.4%. That test covered only neutral states. r²SCAN+rVV10 relaxed the lowest few at each charge in the main cell of 100 sites at Γ, and HSE06, which has no dispersion here, relaxed the lowest few of those, and each charge's shape at the next. r²SCAN+rVV10 also tried HSE06's lowest. rev-vdW-DF2 relaxed only r²SCAN+rVV10's lowest, or failing that HSE06's. Each of these three functionals has its own lattice, which is held. Forces were brought under 0.025 eV/Å. The charges from −2 to +2 were tried. The screened hybrid is a single point on HSE06's structure. It is r²SCAN with a share of exact exchange that follows the sheet's calculated screening, from 7% at short range to 100% at long range. Spin–orbit coupling is only in the values that name it, which are single points with any moment along the normal. Each listed charge's lowest state in the main cell was tested by our DFT code's search for lower electronic states. A charged cell is corrected to a lone defect by our own form of the dielectric-slab correction (after Komsa and others, Phys. Rev. X 4, 031044), with r²SCAN+rVV10's static polarisabilities and the far atoms' potentials. The large cell has 196 sites.", "lab_check_and_known_error": "This kind missed its lab check for levels, sites and ionisation energies, and passed it for the type of doping. The levels were measured by tunnelling in Mo and W dichalcogenides on substrates, while these sheets are free, and are themselves uncertain by 0.1 to 0.35 eV. With spin–orbit shifts added, HSE06's one-electron levels missed 21 measured depths by 0.30 eV on average (14% of the gap, against a mark of 10%), mostly by being shallower, and ordered 87% of clearly different pairs rightly. Its charge transition levels missed 12 by 0.29 eV (15%), the screened hybrid's by 0.27 (14%), and both ordered only 55% rightly. HSE06 had the measured type of doping in 24 of 26 cases, and the site, shape or spin in 10 of 14, some of them measured on thicker crystals, and two hosts' ionisation energies missed by 3% on average. Before doubtful measurements were set aside those were 25 of 29, 10 of 15 and, for three hosts, 6%. No formation energy was checked against a measurement. In r²SCAN+rVV10, and mostly in Mo and W dichalcogenides, a cell about twice as large moved formation energies and levels by 0.02 eV on average (under 1% of the mean energy or gap), though a shallow carrier's can move by 0.2. In that functional VASP repeated 49 formation energies to 0.02 eV on average (0.7% of their mean size), and 99 levels to under 0.01 eV (0.3% of the gap). In 59 cases from across this kind, a search with three times the starts found an HSE06 state that was over 0.1 eV lower (4% of a typical gap) at 10 of 195 charges, by up to 0.85 eV, though at none in a Mo or W dichalcogenide.", "definitions": "A defect counts as named while its guests stay near their sites and no other atom leaves its own by most of a bond. Other defects of the same atoms, such as swaps, weren't searched in full. Charge transition levels are thermodynamic, between the lowest shapes and spins found at each charge, and include the weakly screened energy of charging a sheet in vacuum. Of the band gaps, only the screened hybrid's and G₀W₀'s have that energy too, so a level just beyond another method's edge (a negative depth) can be inside a free sheet's gap. The screened hybrid's depths can be a few tenths of an eV too large, as its gap is mostly wider than G₀W₀'s and lacks spin–orbit coupling. A substrate or a dielectric would narrow the gap, and make donors and acceptors shallower. A carrier spreads over the cell if its mean weight on the outer half of the atoms is over 60% of that on all. A charge that is only such a carrier isn't counted, and a method that doesn't hold a charge has no value for its levels. A defect that is positive at mid-gap acts as a donor, and one that is negative as an acceptor, while a neutral one may still be a deep trap. There two charges are given where a level lies within 0.1 eV, and a neutral defect's spread carrier counts as given up. The screening length is 2π times the in-plane polarisability. One-electron levels are Kohn–Sham eigenvalues above that method's valence band, aligned by the far atoms with no charge correction. They're among the ten bands on either side of the last filled one, less those that spread over the cell. Without spin or spin–orbit coupling each holds two electrons. HSE06's solid reservoirs have r²SCAN+rVV10's cells, which are scaled to its own minimum unless they hold layers, chains or molecules. In a limit that is rich in one of the host's elements, the monolayer sets the other's, and no further compound is considered. A method in which the monolayer is unstable against its elements has no such limits. Heights count from the bent sheet, and nearest atoms are in Å from the defect's middle, with z along the normal. Moments are Hirshfeld's. A small v is a vacancy.", "notes": ["CH_Se(+2) is counted, in r²SCAN+rVV10 and the runs that start from it, with another shape. There: One C lies 0.53 Å inwards and 0.45 Å sideways from a site of Se, with 1 H at 1.10 Å and 3 Sn at 2.16, 2.21 and 2.29 Å. One H lies 0.22 Å outwards and 0.30 Å sideways from a site of Se, with 1 C at 1.10 Å. Around a taken site of Se, Sn–Sn has closed from 4.23 to 3.51 Å and Sn–Sn has closed from 4.17 to 3.51 Å. Of the host's atoms, these have drawn together: Se–Sn from 3.36 to 2.65 Å and Se–Sn from 3.36 to 2.91 Å. Of the host's atoms, these have drawn apart: Se–Sn from 2.81 to 3.68 Å. The sheet bends by 0.5 Å across the cell.", "CH_Se(+2) fits the model of its charge poorly, so its correction is less sure.", "At the charge -2, r²SCAN+rVV10 didn't hold a further electron at the defect."], "host_values": {"lattice_constants_Å": {"HSE06": [4.196, 4.51], "r²SCAN+rVV10": [4.168, 4.492], "rev-vdW-DF2": [4.267, 4.393]}, "bonds_in_HSE06_Å": {"Sn–Se": [2.69, 2.82]}, "band_gap_eV": {"HSE06": 1.6, "screened hybrid": 2.19, "r²SCAN+rVV10": 1.39, "rev-vdW-DF2": 1.01, "r²SCAN+rVV10 with spin–orbit coupling": 1.3, "G₀W₀ from r²SCAN, on HSE06's structure": 2.22}, "valence_band_from_the_vacuum_eV": {"HSE06": -4.77, "screened hybrid": -5.08, "r²SCAN+rVV10": -4.65, "rev-vdW-DF2": -4.53, "r²SCAN+rVV10 with spin–orbit coupling": -4.64}, "static_screening_length_in_r²SCAN+rVV10_Å": 116.7, "carriers_trapped_by_the_perfect_sheet": {"about": "In the same cells and methods, the sheet with no defect was searched for a pair of holes or of electrons that traps itself, from joined atoms and broken bonds, and in HSE06 for a single carrier, from a few distortions. A positive depth means that they are lower trapped than in the band, and a negative one that the state is metastable. No barrier to trapping was calculated, and none of this was checked against a measurement.", "states": [{"carriers": "two electrons", "structure_in_HSE06": "Of the host's atoms, these have drawn together: Se–Sn from 3.37 to 2.87 Å, Se–Sn from 3.37 to 2.95 Å and Sn–Sn from 4.20 to 3.13 Å. Of the host's atoms, these have drawn apart: Se–Sn from 2.82 to 3.43 Å (×2). The sheet bends by 0.4 Å across the cell.", "transition": "(0/-2)", "below_the_conduction_band_eV": {"HSE06": -0.22, "screened hybrid": 0.1, "r²SCAN+rVV10": -0.31}}]}, "formation_energy_eV_per_formula_unit": {"HSE06": -0.79, "r²SCAN+rVV10": -0.65, "rev-vdW-DF2": -0.69}}, "formation_energy_when_neutral_eV": {"caution": "Some of these results are doubtful; see the notes after them.", "from graphite, H₂ gas and solid Se (P3_121)": {"HSE06": 3.48, "r²SCAN+rVV10": 3.25, "rev-vdW-DF2": 3.23, "r²SCAN+rVV10 in the large cell": 3.27}, "on the two limits": "They are lower bounds, since a guest's own compounds with the host's elements may form first, which can raise them by several eV.", "Sn-rich, with C from graphite and H from H₂ gas": {"HSE06": 2.7, "r²SCAN+rVV10": 2.59, "rev-vdW-DF2": 2.54}, "Se-rich, with C from graphite and H from H₂ gas": {"HSE06": 3.48, "r²SCAN+rVV10": 3.25, "rev-vdW-DF2": 3.23}, "notes_on_the_results": {"caution": ["In rev-vdW-DF2 a carrier spreads over the cell, unlike in HSE06."]}}, "charge_with_the_Fermi_level_at_mid_gap": {"HSE06": "-1", "screened hybrid": "-1", "r²SCAN+rVV10": "-1", "rev-vdW-DF2": "-1"}, "charges_stable_within_the_gap": {"HSE06": [1, 0, -1], "screened hybrid": [1, 0, -1]}, "charge_transition_levels": [{"transition": "(+2/+1)", "caution": "Some of these results are doubtful; see the notes after them.", "from_the_vacuum_eV": {"HSE06": -5.13, "screened hybrid": -5.19, "r²SCAN+rVV10": -5.18, "r²SCAN+rVV10 with spin–orbit coupling": -5.18, "r²SCAN+rVV10 in the large cell": -5.19}, "above_the_valence_band_eV": {"HSE06": -0.36, "screened hybrid": -0.11, "r²SCAN+rVV10": -0.52, "r²SCAN+rVV10 with spin–orbit coupling": -0.54, "r²SCAN+rVV10 in the large cell": -0.54}, "below_the_conduction_band_eV": {"HSE06": 1.96, "screened hybrid": 2.3, "r²SCAN+rVV10": 1.91, "r²SCAN+rVV10 with spin–orbit coupling": 1.84, "r²SCAN+rVV10 in the large cell": 1.93}, "notes_on_the_results": {"caution": ["At the charge +2, r²SCAN+rVV10 has another shape or spin than HSE06, and rev-vdW-DF2 starts from that. At the charge +2 the carrier is lower when spread over the cell in r²SCAN+rVV10, where a higher state that holds it is counted."]}}, {"transition": "(+1/0)", "caution": "Some of these results are doubtful; see the notes after them.", "from_the_vacuum_eV": {"HSE06": -4.42, "screened hybrid": -4.54, "r²SCAN+rVV10": -4.61, "rev-vdW-DF2": -4.66, "r²SCAN+rVV10 with spin–orbit coupling": -4.62, "r²SCAN+rVV10 in the large cell": -4.6}, "above_the_valence_band_eV": {"HSE06": 0.35, "screened hybrid": 0.54, "r²SCAN+rVV10": 0.04, "rev-vdW-DF2": -0.12, "r²SCAN+rVV10 with spin–orbit coupling": 0.03, "r²SCAN+rVV10 in the large cell": 0.05}, "below_the_conduction_band_eV": {"HSE06": 1.25, "screened hybrid": 1.65, "r²SCAN+rVV10": 1.34, "rev-vdW-DF2": 1.13, "r²SCAN+rVV10 with spin–orbit coupling": 1.27, "r²SCAN+rVV10 in the large cell": 1.34}, "notes_on_the_results": {"caution": ["In rev-vdW-DF2 a carrier spreads over the cell, unlike in HSE06."]}}, {"transition": "(0/-1)", "caution": "Some of these results are doubtful; see the notes after them.", "from_the_vacuum_eV": {"HSE06": -4.32, "screened hybrid": -4.34, "r²SCAN+rVV10": -4.26, "rev-vdW-DF2": -4.28, "r²SCAN+rVV10 with spin–orbit coupling": -4.26, "r²SCAN+rVV10 in the large cell": -4.28}, "above_the_valence_band_eV": {"HSE06": 0.45, "screened hybrid": 0.74, "r²SCAN+rVV10": 0.39, "rev-vdW-DF2": 0.26, "r²SCAN+rVV10 with spin–orbit coupling": 0.38, "r²SCAN+rVV10 in the large cell": 0.37}, "below_the_conduction_band_eV": {"HSE06": 1.15, "screened hybrid": 1.45, "r²SCAN+rVV10": 0.99, "rev-vdW-DF2": 0.75, "r²SCAN+rVV10 with spin–orbit coupling": 0.92, "r²SCAN+rVV10 in the large cell": 1.01}, "notes_on_the_results": {"caution": ["In rev-vdW-DF2 a carrier spreads over the cell, unlike in HSE06."]}}], "agreement_of_the_methods": "HSE06, r²SCAN+rVV10 and rev-vdW-DF2 agree on the sign of the formation energy from the elements, and span 0.25 eV, or 7% of the largest. HSE06, screened hybrid, r²SCAN+rVV10 and rev-vdW-DF2 agree on its charge at mid-gap. From the vacuum, the 3 functionals' (+2/+1) levels span 0.06 eV, or 4% of HSE06's gap. From the vacuum, the 4 functionals' (+1/0) levels span 0.24 eV, or 15% of HSE06's gap. From the vacuum, the 4 functionals' (0/-1) levels span 0.08 eV, or 5% of HSE06's gap.", "states": [{"charge": 2, "method": "HSE06", "net_spin_μB": 1, "structure": "One C lies 0.13 Å inwards and 1.13 Å sideways from a site of Se, with 1 H at 1.10 Å and 3 Sn at 2.14, 2.25 and 2.28 Å. From it, that site's other neighbours are 1 Sn at 4.35 Å. One H lies 0.66 Å outwards and 0.83 Å sideways from a site of Se, with 1 C at 1.10 Å. Around a taken site of Se, Sn–Sn has closed from 4.20 to 3.60 Å. Of the host's atoms, these have drawn together: Se–Sn from 3.37 to 2.82 Å. The sheet bends by 0.2 Å across the cell.", "largest_moments_μB": ["Sn 0.14", "Se 0.07", "Se 0.07", "Se 0.06", "Se 0.05"], "Bader_charges_e": ["C -1.13", "H +0.01"], "one_electron_levels_in_the_gap_eV": {"HSE06": ["1.40: up, empty, 53% on Sn, 38% on Se, 6% on C", "0.27: down, empty, 56% on Se, 40% on Sn", "1.42: down, empty, 53% on Sn, 38% on Se, 6% on C"], "r²SCAN+rVV10 with spin–orbit coupling": ["0.28: empty", "0.89 (×2): empty"]}, "charge_correction_eV": 1.67, "nearest_atoms": ["C -0.37 0.06 1.01", "H 0.37 -0.06 1.81", "Sn -1.36 -1.80 0.67", "Sn 0.43 0.39 -1.07", "Sn -1.48 1.98 1.54", "Sn 2.69 -1.84 1.40", "Sn 2.87 2.92 1.48", "Se -1.56 -1.40 -1.87", "Se -3.81 0.67 1.04", "Se 0.48 -3.64 1.08", "Se -1.50 2.86 -1.11", "Se 2.56 2.96 -1.19", "Se 2.60 -1.41 -1.25"], "next_states_found": [{"higher_by_eV": {"HSE06": 0.05}, "net_spin_μB": 1, "structure": "One C lies 0.57 Å inwards and 0.43 Å sideways from a site of Se, with 1 H at 1.10 Å and 3 Sn at 2.15, 2.19 and 2.29 Å. One H lies 0.19 Å outwards and 0.31 Å sideways from a site of Se, with 1 C at 1.10 Å. Around a taken site of Se, Sn–Sn has closed from 4.20 to 3.50 Å (×2). Of the host's atoms, these have drawn together: Se–Sn from 3.37 to 2.62 Å and Se–Sn from 3.37 to 2.88 Å. Of the host's atoms, these have drawn apart: Se–Sn from 2.82 to 3.84 Å. The sheet bends by 0.5 Å across the cell."}]}, {"charge": 1, "method": "HSE06", "net_spin_μB": 0, "structure": "One C lies 0.30 Å inwards and 1.10 Å sideways from a site of Se, with 1 H at 1.10 Å and 3 Sn at 2.13, 2.26 and 2.29 Å. From it, that site's other neighbours are 1 Sn at 4.35 Å. One H lies 0.45 Å outwards and 0.80 Å sideways from a site of Se, with 1 C at 1.10 Å. Around a taken site of Se, Sn–Sn has closed from 4.20 to 3.69 Å. Of the host's atoms, these have drawn together: Se–Sn from 3.37 to 2.83 Å. The sheet bends by 0.3 Å across the cell.", "Bader_charges_e": ["C -1.15", "H -0.00"], "one_electron_levels_in_the_gap_eV": {"HSE06": ["1.42: empty, 53% on Sn, 38% on Se, 7% on C"], "r²SCAN+rVV10 with spin–orbit coupling": ["1.01 (×2): empty"]}, "charge_correction_eV": 0.42, "nearest_atoms": ["C -0.39 0.06 0.70", "H 0.39 -0.06 1.47", "Sn -1.41 -1.79 0.48", "Sn -1.48 1.94 1.33", "Sn 0.37 0.34 -1.44", "Sn 2.65 -1.86 1.30", "Sn 2.83 2.90 1.41", "Se -1.72 -1.52 -2.06", "Se -3.84 0.64 0.89", "Se 0.42 -3.63 0.96", "Se -1.62 2.92 -1.26", "Se 2.61 -1.49 -1.33", "Se 2.54 2.97 -1.24"], "next_states_found": [{"higher_by_eV": {"HSE06": 0.05}, "net_spin_μB": 0, "structure": "One C lies 0.55 Å inwards and 0.38 Å sideways from a site of Se, with 1 H at 1.10 Å and 3 Sn at 2.13, 2.25 and 2.27 Å. One H lies 0.20 Å outwards and 0.41 Å sideways from a site of Se, with 1 C at 1.10 Å. Around a taken site of Se, Sn–Sn has closed from 4.20 to 3.42 Å and Sn–Sn has closed from 4.20 to 3.52 Å. Of the host's atoms, these have drawn together: Se–Sn from 3.37 to 2.63 Å and Se–Sn from 3.37 to 2.89 Å. Of the host's atoms, these have drawn apart: Se–Sn from 2.82 to 3.96 Å. The sheet bends by 0.3 Å across the cell."}, {"higher_by_eV": {"HSE06": 0.06}, "net_spin_μB": 0, "structure": "One C lies 0.50 Å sideways from a site of Se, with 1 H at 1.10 Å and 3 Sn at 2.11, 2.26 and 2.28 Å. One H lies 0.87 Å outwards and 0.20 Å sideways from a site of Se, with 1 C at 1.10 Å. Around a taken site of Se, Sn–Sn has closed from 4.20 to 3.36 Å, Sn–Sn has closed from 4.20 to 3.67 Å and Sn–Sn has closed from 4.20 to 3.69 Å. Of the host's atoms, these have drawn together: Se–Sn from 3.37 to 2.61 Å and Se–Sn from 3.37 to 2.88 Å. Of the host's atoms, these have drawn apart: Se–Sn from 2.82 to 4.02 Å. The sheet bends by 0.2 Å across the cell."}]}, {"charge": 0, "method": "HSE06", "net_spin_μB": 1, "structure": "One C lies 0.20 Å inwards and 0.48 Å sideways from a site of Se, with 1 H at 1.10 Å and 3 Sn at 2.16 and 2.25 (×2) Å. One H lies 0.56 Å outwards and 0.31 Å sideways from a site of Se, with 1 C at 1.10 Å. Around a taken site of Se, Sn–Sn has closed from 4.20 to 3.60 Å (×2) and Sn–Sn has closed from 4.20 to 3.63 Å.", "largest_moments_μB": ["Sn 0.31", "C 0.11", "Se 0.06", "Se 0.06", "Se 0.06", "Se 0.06"], "Bader_charges_e": ["C -1.19", "H -0.00"], "one_electron_levels_in_the_gap_eV": {"HSE06": ["0.61: down, empty, 49% on Sn, 39% on Se, 9% on C"], "r²SCAN+rVV10 with spin–orbit coupling": ["0.28: empty"]}, "nearest_atoms": ["C 0.00 0.39 1.12", "H 0.00 -0.39 1.88", "Sn 0.00 -0.31 -0.93", "Sn 1.81 1.67 1.48", "Sn -1.82 1.67 1.48", "Sn -2.09 -2.76 1.47", "Sn 2.09 -2.76 1.47", "Se 2.03 2.12 -1.20", "Se -2.04 2.12 -1.20", "Se -1.99 -2.24 -1.18", "Se 1.99 -2.24 -1.18", "Se 0.00 4.41 1.22", "Se 4.13 -0.14 1.28", "Se -4.13 -0.14 1.28"], "next_states_found": [{"higher_by_eV": {"HSE06": 0.12}, "net_spin_μB": 1, "structure": "One C lies 0.45 Å inwards and 0.72 Å sideways from a site of Se, with 1 H at 1.10 Å and 3 Sn at 2.17 and 2.25 (×2) Å. From it, that site's other neighbours are 1 Sn at 3.86 Å. One H lies 0.27 Å outwards and 0.40 Å sideways from a site of Se, with 1 C at 1.10 Å. Of the host's atoms, these have drawn together: Se–Sn from 3.37 to 2.76 Å, Se–Sn from 3.37 to 2.83 Å, Se–Sn from 3.37 to 2.84 Å (×3), Se–Sn from 3.37 to 2.85 Å (×2) and Se–Sn from 3.37 to 2.88 Å (×2). Of the host's atoms, these have drawn apart: Se–Sn from 2.82 to 3.28 Å, Se–Sn from 2.82 to 3.32 Å, Se–Sn from 2.82 to 3.34 Å, Se–Sn from 2.82 to 3.37 Å and Se–Sn from 2.82 to 3.38 Å (×2), among others. The sheet bends by 0.2 Å across the cell."}]}, {"charge": -1, "method": "HSE06", "net_spin_μB": 0, "structure": "One C lies 0.38 Å inwards and 0.40 Å sideways from a site of Se, with 1 H at 1.10 Å and 3 Sn at 2.19 and 2.24 (×2) Å. One H lies 0.42 Å outwards and 0.33 Å sideways from a site of Se, with 1 C at 1.10 Å. Around a taken site of Se, Sn–Sn has closed from 4.20 to 3.54 Å and Sn–Sn has closed from 4.20 to 3.66 Å (×2).", "Bader_charges_e": ["C -1.25", "H -0.02"], "one_electron_levels_in_the_gap_eV": {"HSE06": ["0.12: filled, 48% on Se, 42% on Sn, 9% on C"], "r²SCAN+rVV10 with spin–orbit coupling": ["0.16 (×2): filled"]}, "charge_correction_eV": 0.46, "nearest_atoms": ["C 0.00 0.37 0.79", "H 0.00 -0.37 1.61", "Sn 0.00 -0.28 -1.30", "Sn -1.77 1.66 1.25", "Sn 1.77 1.66 1.25", "Sn -2.09 -2.69 1.40", "Sn 2.10 -2.69 1.39", "Se 2.10 2.25 -1.40", "Se -2.10 2.26 -1.40", "Se -2.06 -2.33 -1.24", "Se 2.06 -2.33 -1.24", "Se 0.00 4.42 1.12"]}], "lowest_neutral_shapes_of_the_search": [{"method": "r²SCAN+rVV10, roughly, in the small cell", "above_the_lowest_eV": 0.0, "net_spin_μB": 1, "structure": "One C lies 0.27 Å inwards and 0.44 Å sideways from a site of Se, with 1 H at 1.10 Å and 3 Sn at 2.20 and 2.25 (×2) Å. One H lies 0.45 Å outwards and 0.39 Å sideways from a site of Se, with 1 C at 1.10 Å. Around a taken site of Se, Sn–Sn has closed from 4.17 to 3.61 Å, Sn–Sn has closed from 4.23 to 3.62 Å and Sn–Sn has closed from 4.23 to 3.68 Å."}, {"method": "r²SCAN+rVV10, roughly, in the small cell", "above_the_lowest_eV": 0.31, "net_spin_μB": 1, "structure": "One C lies 0.31 Å inwards and 0.71 Å sideways from a site of Se, with 1 H at 1.10 Å and 3 Sn at 2.23 (×2) and 2.27 Å. From it, that site's other neighbours are 1 Sn at 3.93 Å. One H lies 0.39 Å outwards and 0.45 Å sideways from a site of Se, with 1 C at 1.10 Å. Around a taken site of Se, Sn–Sn has closed from 4.23 to 3.72 Å. Of the host's atoms, these have drawn together: Se–Sn from 3.36 to 2.87 Å."}, {"method": "r²SCAN+rVV10, roughly, in the small cell", "above_the_lowest_eV": 0.42, "net_spin_μB": 1, "structure": "One C lies 0.43 Å inwards and 0.53 Å sideways from a site of Se, with 1 H at 1.10 Å and 3 Sn at 2.21 (×2) and 2.29 Å. From it, that site's other neighbours are 1 Sn at 3.82 Å. One H lies 0.25 Å outwards and 0.36 Å sideways from a site of Se, with 1 C at 1.10 Å. Around a taken site of Se, Sn–Sn has closed from 4.23 to 3.54 Å. Of the host's atoms, these have drawn together: Se–Sn from 3.36 to 2.84 Å (×2) and Se–Sn from 3.36 to 2.88 Å. Of the host's atoms, these have drawn apart: Se–Sn from 2.81 to 3.30 Å, Se–Sn from 2.81 to 3.42 Å and Se–Sn from 2.81 to 3.80 Å."}], "run_times": ["r²SCAN+rVV10 single point in our DFT code (48 atoms): 23 s on 4 vCPUs (AMD EPYC).", "r²SCAN+rVV10 rough relaxations of the search, up to eight in turn, in our DFT code, 17 runs (49 atoms): 98 to 2,328 s each on 4 vCPUs (AMD EPYC 9755).", "relaxations with a learned potential, and not DFT (49 atoms): 6 s on one shared H100.", "r²SCAN+rVV10 single point in our DFT code, 6 runs (100 to 101 atoms): 50 to 238 s each on 16 vCPUs (AMD EPYC, AMD EPYC 9755).", "r²SCAN+rVV10 relaxation in our DFT code, 10 runs (101 atoms): 253 to 1,409 s each on 16 vCPUs (AMD EPYC 9755).", "HSE06 single point in our DFT code (100 atoms): 19 s on one H200.", "HSE06 relaxation in our DFT code, 12 runs (101 atoms): 18 to 67 s each on one H100.", "HSE06 search for a lower electronic state in our DFT code, 6 runs (101 atoms): 52 to 74 s each on one H100.", "r²SCAN+rVV10 search for a lower electronic state in our DFT code, 5 runs (101 atoms): 373 to 703 s each on 16 vCPUs (AMD EPYC 9755, Intel Xeon 6975P-C).", "screened hybrid single point in our DFT code (100 atoms): 42 s on one H200.", "screened hybrid single point with a search for a lower electronic state in our DFT code, 4 runs (101 atoms): 69 to 165 s each on one H100.", "rev-vdW-DF2 single point in our DFT code (100 atoms): 72 s on 16 vCPUs (Intel Xeon).", "rev-vdW-DF2 relaxation with a search for a lower electronic state in our DFT code, 4 runs (101 atoms): 270 to 988 s each on 16 vCPUs (AMD EPYC 9755, Intel Xeon 6975P-C).", "r²SCAN+rVV10 spin–orbit single point in our DFT code (100 atoms): 14 s on one H200.", "r²SCAN+rVV10 spin–orbit single point with a search for a lower electronic state in our DFT code, 4 runs (101 atoms): 16 to 53 s each on one H100.", "r²SCAN+rVV10 single point in our DFT code (196 atoms): 14 s on one H200.", "r²SCAN+rVV10 relaxation in our DFT code, 4 runs (197 atoms): 27 to 58 s each on one H100."]}